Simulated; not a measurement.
{"formula": "CaTiO3", "space_group": "Pm-3m", "property": "formation and cohesive energy", "units": {"formation energy": "eV per atom", "cohesive energy": "eV per atom"}, "notes": ["These energies are for 0 K, without zero-point motion, and without spin–orbit coupling unless their method names it.", "The starting structure is a calculated one from the Materials Project, with 5 atoms in the primitive cell.", "A method without structure_from relaxed the crystal itself. Its time sums all of its runs on this crystal, with any search of magnetic orders. A method with structure_from starts from that ground state, whose runs its time leaves out, and so does one with relaxed_again_from, which then relaxes the crystal by its own method. Runs on elements and free atoms, which many crystals share, are mostly left out too. Machines differ, so like runs' times can differ severalfold. K-points are counted before symmetry."], "calculated": {"learned potentials": [{"method": "MACE-MPA-0 (a learned potential that was trained on PBE), at its own relaxed structure and not DFT's", "program": "UPET 0.3.1; MACE 0.3.16; ASE 3.30", "values": {"formation energy": -3.019}, "vCPU_hours": 0.52, "longest_run": "The learned potentials MACE-MPA-0, PET-MAD, PET-OMat and PET-OMATPES, relaxation in each (8 atoms): 48 s on 4 vCPUs (AMD EPYC)", "time_is_shared_with": ["PET-MAD", "PET-OMATPES", "PET-OMat"]}, {"method": "PET-MAD (a learned potential that was trained on r²SCAN), at its own relaxed structure and not DFT's", "program": "UPET 0.3.1; MACE 0.3.16; ASE 3.30", "values": {"formation energy": -3.397}, "vCPU_hours": 0.52, "longest_run": "The learned potentials MACE-MPA-0, PET-MAD, PET-OMat and PET-OMATPES, relaxation in each (8 atoms): 48 s on 4 vCPUs (AMD EPYC)", "time_is_shared_with": ["PET-OMATPES", "PET-OMat", "MACE-MPA-0"]}, {"method": "PET-OMat (a learned potential that was trained on PBE), at its own relaxed structure and not DFT's", "program": "UPET 0.3.1; MACE 0.3.16; ASE 3.30", "values": {"formation energy": -3.071}, "vCPU_hours": 0.52, "longest_run": "The learned potentials MACE-MPA-0, PET-MAD, PET-OMat and PET-OMATPES, relaxation in each (8 atoms): 48 s on 4 vCPUs (AMD EPYC)", "time_is_shared_with": ["PET-MAD", "PET-OMATPES", "MACE-MPA-0"]}, {"method": "PET-OMATPES (a learned potential that was trained on r²SCAN), at its own relaxed structure and not DFT's", "program": "UPET 0.3.1; MACE 0.3.16; ASE 3.30", "values": {"formation energy": -3.356}, "vCPU_hours": 0.52, "longest_run": "The learned potentials MACE-MPA-0, PET-MAD, PET-OMat and PET-OMATPES, relaxation in each (8 atoms): 48 s on 4 vCPUs (AMD EPYC)", "time_is_shared_with": ["PET-MAD", "PET-OMat", "MACE-MPA-0"]}], "the local density approximation": [{"method": "LDA", "program": "our DFT code", "notes": ["Its PAW files were made for PBE, and in tests two programs' LDA formation energies typically differed by 0.01 eV per atom, and by 0.02 in oxides."], "values": {"formation energy": -3.462}, "vCPU_hours": 0.021, "longest_run": "Our DFT code, LDA single point with band energies (5 atoms, 256 k-points, bands at 72 k-points): 5 s on 4 vCPUs (Intel Xeon)"}], "GGAs": [{"method": "BLYP", "program": "our DFT code", "values": {"formation energy": -3.213}, "vCPU_hours": 0.021, "longest_run": "Our DFT code, BLYP relaxation (5 atoms, 256 k-points, 4 steps): 5 s on 4 vCPUs (Intel Xeon)"}, {"method": "PBE", "program": "VASP 6.6.1", "values": {"formation energy": -3.082}}, {"method": "PBE", "program": "our DFT code", "values": {"formation energy": -3.077}, "vCPU_hours": 0.02, "longest_run": "Our DFT code, PBE relaxation (5 atoms, 256 k-points, 5 steps): 4 s on 4 vCPUs (Intel Xeon)"}, {"method": "PBEsol", "program": "our DFT code", "values": {"formation energy": -3.18}, "vCPU_hours": 0.024, "longest_run": "Our DFT code, PBEsol single point (5 atoms, 686 k-points): 7 s on 4 vCPUs (Intel Xeon)"}, {"method": "PBEsol", "program": "VASP 6.6.1", "values": {"formation energy": -3.19}}, {"method": "revPBE", "program": "our DFT code", "values": {"formation energy": -2.911}, "vCPU_hours": 0.02, "longest_run": "Our DFT code, revPBE single point with band energies (5 atoms, 128 k-points, bands at 44 k-points): 5 s on 4 vCPUs (Intel Xeon)"}, {"method": "RPBE", "program": "our DFT code", "values": {"formation energy": -2.892}, "vCPU_hours": 0.02, "longest_run": "Our DFT code, RPBE relaxation (5 atoms, 256 k-points, 5 steps): 5 s on 4 vCPUs (Intel Xeon)"}], "GGAs with dispersion forces": [{"method": "BEEF-vdW", "program": "VASP 6.6.1", "values": {"formation energy": -3.119}}, {"method": "optB86b-vdW", "program": "VASP 6.6.1", "values": {"formation energy": -3.315}}, {"method": "optB88-vdW", "program": "VASP 6.6.1", "values": {"formation energy": -3.405}}, {"method": "PBE+D3", "program": "our DFT code", "values": {"formation energy": -3.162}, "vCPU_hours": 0.021, "longest_run": "Our DFT code, PBE+D3 single point (5 atoms, 686 k-points): 4 s on 4 vCPUs (Intel Xeon)"}, {"method": "rev-vdW-DF2", "program": "VASP 6.6.1", "values": {"formation energy": -3.296}}, {"method": "revPBE+D3", "program": "our DFT code", "values": {"formation energy": -3.078}, "vCPU_hours": 0.022, "longest_run": "Our DFT code, revPBE+D3 single point with band energies (5 atoms, 256 k-points, bands at 44 k-points): 5 s on 4 vCPUs (Intel Xeon)"}, {"method": "rVV10", "program": "VASP 6.6.1", "values": {"formation energy": -3.312}}, {"method": "vdW-DF-cx", "program": "VASP 6.6.1", "values": {"formation energy": -3.261}}, {"method": "vdW-DF2", "program": "VASP 6.6.1", "values": {"formation energy": -3.428}}, {"method": "vdW-DF3-opt2", "program": "VASP 6.6.1", "values": {"formation energy": -3.333}}, {"method": "BEEF-vdW, with its ensemble's spread", "program": "VASP 6.6.1", "relaxed_again_from": "r²SCAN", "uncertainty_of_the_calculation": {"formation energy": 0.3}, "values": {"formation energy": -3.119}}], "meta-GGAs": [{"method": "LAK", "program": "VASP 6.6.1", "values": {"formation energy": -3.384}, "notes_on_the_results": {"notes": ["Its formation energy is from fcc Ca (space group Fm-3m), ω-Ti (space group P6/mmm, ferrimagnetic in LAK, unlike the real metal; LAK puts this form 16 meV per atom lower than hcp Ti) and O₂ molecules."]}}, {"method": "MS2", "program": "VASP 6.6.1", "values": {"formation energy": -3.223}}, {"method": "revTPSS", "program": "VASP 6.6.1", "notes": ["In our tests this functional took one or more elements, which it isn't run on, to energies that seem too low by over 0.1 eV per atom. A compound could do the same."], "values": {"formation energy": -3.153}}, {"method": "r²SCAN", "program": "our DFT code", "values": {"formation energy": -3.381, "cohesive energy": 6.44}, "vCPU_hours": 0.02, "longest_run": "Our DFT code, r²SCAN single point (5 atoms, 686 k-points): 5 s on 4 vCPUs (AMD EPYC)", "notes_on_the_results": {"notes": ["Its formation energy is from fcc Ca (space group Fm-3m), ω-Ti (space group P6/mmm, lower in r²SCAN than its usual form) and O₂ molecules."]}}, {"method": "r²SCAN", "program": "VASP 6.6.1", "values": {"formation energy": -3.395, "cohesive energy": 6.43}, "notes_on_the_results": {"notes": ["Its formation energy is from fcc Ca (space group Fm-3m), ω-Ti (space group P6/mmm, lower in r²SCAN than its usual form) and O₂ molecules."]}}, {"method": "r²SCAN", "program": "ABINIT 10.8.3", "notes": ["With this program's PAW files, the formation energies of some oxides, nitrides and fluorides lay 0.04 to 0.07 eV per atom from another program's in tests."], "values": {"formation energy": -3.371}, "notes_on_the_results": {"notes": ["Its formation energy is from fcc Ca (space group Fm-3m), ω-Ti (space group P6/mmm, lower in r²SCAN than its usual form) and O₂ molecules."]}}, {"method": "r²SCAN+D3", "program": "our DFT code", "values": {"formation energy": -3.426}, "vCPU_hours": 0.023, "longest_run": "Our DFT code, r²SCAN+D3 relaxation (5 atoms, 256 k-points, 5 steps): 5 s on 4 vCPUs (Intel Xeon)"}, {"method": "r²SCAN+D4", "program": "our DFT code", "values": {"formation energy": -3.429}, "vCPU_hours": 0.021, "longest_run": "Our DFT code, r²SCAN+D4 single point with band energies (5 atoms, 256 k-points, bands at 72 k-points): 5 s on 4 vCPUs (Intel Xeon)"}, {"method": "r²SCAN+rVV10", "program": "our DFT code", "values": {"formation energy": -3.444, "cohesive energy": 6.58}, "vCPU_hours": 0.024, "longest_run": "Our DFT code, r²SCAN+rVV10 single point with band energies (5 atoms, 256 k-points, bands at 16 k-points): 6 s on 4 vCPUs (Intel Xeon)", "notes_on_the_results": {"notes": ["Its formation energy is from fcc Ca (space group Fm-3m), ω-Ti (space group P6/mmm, lower in r²SCAN+rVV10 than its usual form) and O₂ molecules."]}}, {"method": "SCAN", "program": "VASP 6.6.1", "values": {"formation energy": -3.422}, "notes_on_the_results": {"notes": ["Its formation energy is from fcc Ca (space group Fm-3m), ω-Ti (space group P6/mmm, ferrimagnetic in SCAN, unlike the real metal; SCAN puts this form 27 meV per atom lower than hcp Ti) and O₂ molecules."]}}], "hybrid functionals": [{"method": "B3LYP", "program": "our DFT code", "values": {}, "vCPU_hours": 0.11, "longest_run": "Our DFT code, B3LYP relaxation (5 atoms, 5×5×5 k-mesh, 4 steps): 11 s on 16 vCPUs (Intel Xeon)"}, {"method": "HSE06", "program": "our DFT code", "values": {"formation energy": -3.217}, "vCPU_hours": 0.086, "longest_run": "Our DFT code, HSE06 relaxation (5 atoms, 5×5×5 k-mesh, 4 steps): 7 s on 16 vCPUs (AMD EPYC)", "notes_on_the_results": {"notes": ["Its formation energy is from fcc Ca (space group Fm-3m), ω-Ti (space group P6/mmm, ferrimagnetic in the lowest state that our search found in HSE06, unlike the real metal; HSE06 puts this form 38 meV per atom lower than hcp Ti) and O₂ molecules."]}}, {"method": "HSE06", "program": "VASP 6.6.1", "values": {"formation energy": -3.222}, "notes_on_the_results": {"notes": ["Its formation energy is from fcc Ca (space group Fm-3m), ω-Ti (space group P6/mmm, antiferromagnetic in the lowest state that our search found in HSE06, unlike the real metal; HSE06 puts this form 54 meV per atom lower than hcp Ti) and O₂ molecules."]}}, {"method": "HSE06+D3", "program": "our DFT code", "values": {"formation energy": -3.308}, "vCPU_hours": 0.11, "longest_run": "Our DFT code, HSE06+D3 relaxation (5 atoms, 5×5×5 k-mesh, 4 steps): 9 s on 16 vCPUs (Intel Xeon)", "notes_on_the_results": {"notes": ["Its formation energy is from fcc Ca (space group Fm-3m), ω-Ti (space group P6/mmm, ferrimagnetic in the lowest state that our search found in HSE06+D3, unlike the real metal; HSE06+D3 puts this form 37 meV per atom lower than hcp Ti) and O₂ molecules."]}}, {"method": "HSEsol", "program": "our DFT code", "values": {"formation energy": -3.322}, "vCPU_hours": 0.22, "longest_run": "Our DFT code, HSEsol relaxation (5 atoms, 5×5×5 k-mesh, 4 steps): 38 s on 16 vCPUs (AMD EPYC)", "notes_on_the_results": {"notes": ["Its formation energy is from fcc Ca (space group Fm-3m), ω-Ti (space group P6/mmm, ferrimagnetic in the lowest state that our search found in HSEsol, unlike the real metal; HSEsol puts this form 27 meV per atom lower than hcp Ti) and O₂ molecules."]}}, {"method": "PBE0", "program": "our DFT code", "values": {}, "vCPU_hours": 0.12, "longest_run": "Our DFT code, PBE0 relaxation (5 atoms, 5×5×5 k-mesh, 5 steps): 16 s on 16 vCPUs (Intel Xeon)"}, {"method": "r²SCAN0", "program": "our DFT code", "values": {}, "vCPU_hours": 0.12, "longest_run": "Our DFT code, r²SCAN0 relaxation (5 atoms, 5×5×5 k-mesh, 4 steps): 14 s on 16 vCPUs (Intel Xeon)"}, {"method": "r²SCANh", "program": "our DFT code", "values": {}, "vCPU_hours": 0.12, "longest_run": "Our DFT code, r²SCANh single point (5 atoms, 256 k-points): 12 s on 16 vCPUs (Intel Xeon)"}], "the RPA": [{"method": "RPA", "program": "VASP 6.6.1", "structure_from": "r²SCAN", "qualified_as": {"formation energy": "from hcp Ti"}, "uncertainty_of_the_calculation": {"formation energy": 0.03, "cohesive energy": 0.13}, "notes": ["The RPA's orbitals, r²SCAN's and not PBEsol's, were chosen here partly because they matched measured energies and volumes slightly better, in tests that may have included this crystal."], "values": {"formation energy": -3.31, "cohesive energy": 6.02}}], "quantum Monte Carlo and coupled clusters": [{"method": "AFQMC", "program": "Our DFT code; VASP 6.6.1", "structure_from": "r²SCAN", "uncertainty_of_the_calculation": {"cohesive energy": 0.08}, "notes": ["Our DFT code calculated the energy by auxiliary-field quantum Monte Carlo (AFQMC) for the structure that r²SCAN relaxed, in a supercell of 10 atoms at one k-point, with a basis made from PBEsol's orbitals. VASP carried it to the infinite crystal by the random-phase approximation (RPA) on Hartree–Fock orbitals."], "values": {"cohesive energy": 6.3}}, {"method": "diffusion Monte Carlo", "program": "QMCPACK 4.4.0; Quantum ESPRESSO 7.5", "structure_from": "r²SCAN", "uncertainty_of_the_calculation": {"cohesive energy": 0.09}, "notes": ["In our tests, compounds of Ti were bound too weakly, by up to 0.8 eV for each such atom, so the cohesive energy of CaTiO₃ may be up to 0.16 eV per atom too low, beyond its error."], "values": {"cohesive energy": 6.22}}]}, "without_a_value": [{"methods": ["AM05 in VASP"], "why": "It ran, and gave no value of this that we count. Its report says: Elemental O couldn't be calculated in AM05, so there is no formation energy."}, {"methods": ["r²SCAN-L in VASP"], "why": "Our set-up doesn't run it."}, {"methods": ["OFR2 in VASP"], "why": "Our set-up doesn't run it."}], "notes_on_the_results": {"notes": ["At room temperature the crystal is orthorhombic, so a measurement may be of that form and not of this one."]}}